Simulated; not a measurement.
{"material": "amorphous SiO₂/largely crystalline HfO₂ with an oxide layer of 50% Pb and 50% Ti", "family": "dipole layers between amorphous silica and largely crystalline hafnia", "design": {"dopant": "Ti", "codopant": "Pb", "share": 50}, "added_cations_1e14_per_cm2": {"Pb": 3.63, "Ti": 3.63}, "method": "Learned potentials made this structure. NEP89 quenched the two films, and PET-MAD relaxed them, and then, with every mass set to 25 u, melted the middle of the stack at 5000 K, held it at 3200 K for 4.5 ps, cooled it to 1400 K in 9 ps and then to 100 K, and relaxed it. r²SCAN at 500 eV (PAW, Γ point, dipole correction) then relaxed it for up to 12 steps, towards 0.12 eV/Å. Atoms tagged 0 stayed where the potentials put them, and those tagged 2 moved as one body. The undoped stacks' and crystalline oxides' values were calculated beforehand in the DFT code, with the same PAW files. A threshold shift is the vacuum step of a blank, which is the same stack with a layer of HfO₂, less this stack's.", "check_against_measurements": "This method missed its check: for six elements, differences between mean shifts were 0.32 V off, where 0.25 was allowed and predicting no change gives 0.44. That supports a large change's direction, and not its size. The other quantities are unchecked. No measured shift was compared for Pb. Measured with Ti alone, in other stacks: about +0.25 V for 1 nm of its oxide (Maeng et al., Applied Physics Letters 96, 082905, 2010).", "limits": "There is no silicon channel, gate metal or fixed charge, and the layer was put at the interface by hand. The potentials have no explicit long-range electrostatics. PET-MAD's energies favour large dipoles more than r²SCAN's do, so it probably exaggerates differences between layers. The slab's free faces can set its gap. The melt's height is fixed by an assumed volume for each oxide, which the added thickness mostly repeats.", "note": "This is one small glass. Its step scatters from glass to glass by 0.6 to 1.2 V, depending on the layer, so only the mean of many is a prediction. A state's shares are as the DFT code divides it among the atoms, and another division would give other shares.", "zero_of_the_shifts": "The blank only adds HfO₂ to HfO₂, which should shift nothing, yet its vacuum step lies 0.26 ± 0.05 V from that of the stack with no layer, for an unknown cause. So the zero of these shifts is unsure by about that much, and those from the blank were mostly more negative than the measured ones.", "threshold_shift_of_all_cells_V": {"mean": -0.456, "standard_error": 0.061, "cells": 127, "mean_from_the_stack_with_no_layer": -0.196}, "r2SCAN": {"vacuum_step_hafnia_less_silica_eV": -0.657, "slab_gap_eV": 2.579, "highest_filled_state_shares": {"O": 0.68, "Si": 0.0, "Hf": 0.05, "Ti": 0.02, "Pb": 0.25}, "lowest_empty_state_shares": {"O": 0.2, "Si": 0.0, "Hf": 0.03, "Ti": 0.77, "Pb": 0.0}, "threshold_shift_V": -0.341, "largest_force_left_eV_per_angstrom": 0.107, "dopants": {"Pb": {"effective_coordination_number": 3.85, "oxygen_bond_angstrom": 2.355, "share_of_its_oxygens_on_Si": 0.14, "share_of_its_oxygens_on_Hf": 0.71}, "Ti": {"effective_coordination_number": 3.81, "oxygen_bond_angstrom": 1.835, "share_of_its_oxygens_on_Si": 0.29, "share_of_its_oxygens_on_Hf": 0.57}}, "Si_O_Si_bridges": 43, "oxygens_on_one_Si": 10, "O_O_bonds": 0}, "structure_from_the_learned_potentials": {"cell_angstrom": [10.5, 10.5, 30.0], "elements": "O O Si Si Si Si O Si O O O Si O O O O O O O O Si Si Si Si O O O O O O O Si O O O O O O Si O Si O O O Si Si Si Si O O Si Si Si O O O Si O O O O O O Si Si Si O O O O O O Hf O O O Hf O Hf O O Hf Hf O Hf O O O O Hf O Hf Hf O O O O O O O O O O O O O O O O Hf O O Hf Hf O Hf O O O O Hf Hf Hf O Hf Hf Hf Hf O O O O O O Hf O O O O Hf Hf O O Hf Ti O O O Ti Ti O Ti Pb O O Pb Pb O O Pb O O O O", "tags": "01000011111001110101001001000010001001101101101111101111101100010011000011211122222122212221112211222121211111121222211212121221121122211211212111111111111111111111", "positions_angstrom": [[1.488, 1.186, 7.278], [3.623, 1.078, 10.612], [5.208, 3.607, 6.622], [2.001, 6.512, 8.843], [0.108, 1.765, 7.972], [2.524, 10.424, 7.052], [5.013, 3.758, 14.924], [8.262, 4.111, 10.693], [3.223, 5.317, 12.833], [1.978, 9.764, 11.471], [7.601, 3.709, 14.1], [10.142, 4.735, 8.272], [2.964, 9.984, 8.571], [10.015, 7.792, 15.294], [5.35, 9.512, 10.158], [5.422, 3.735, 12.479], [0.076, 7.246, 5.478], [7.784, 10.077, 11.186], [6.92, 10.474, 6.491], [3.313, 0.765, 13.202], [5.449, 0.636, 6.824], [6.545, 5.991, 6.764], [4.673, 5.132, 12.103], [3.738, 6.014, 6.487], [5.057, 3.62, 8.238], [6.802, 3.769, 10.086], [7.717, 6.801, 6.008], [5.443, 2.107, 6.145], [2.614, 6.814, 5.654], [1.752, 9.341, 6.12], [1.955, 7.333, 10.258], [5.653, 4.68, 9.302], [9.348, 0.839, 7.463], [1.266, 7.563, 7.847], [9.965, 0.647, 11.979], [9.539, 5.99, 7.452], [3.376, 6.123, 8.072], [1.349, 7.44, 12.764], [7.248, 6.675, 12.06], [9.103, 8.836, 6.593], [4.772, 4.544, 16.31], [0.128, 1.698, 9.574], [10.342, 3.314, 7.492], [9.233, 3.012, 11.424], [6.07, 3.124, 13.857], [9.23, 7.217, 6.408], [2.512, 0.788, 11.814], [9.187, 9.77, 11.968], [4.603, 5.164, 10.445], [9.123, 4.551, 9.443], [10.421, 1.93, 11.164], [4.172, 0.146, 9.45], [1.246, 8.299, 11.394], [9.924, 0.585, 17.854], [8.084, 7.104, 13.388], [10.138, 8.644, 11.233], [8.683, 8.18, 14.477], [7.96, 9.428, 8.688], [1.457, 2.044, 11.73], [7.19, 7.688, 10.765], [6.523, 4.466, 6.196], [3.907, 4.44, 6.059], [3.986, 0.092, 6.305], [6.998, 9.178, 10.065], [1.427, 7.761, 6.23], [8.323, 10.082, 7.261], [8.075, 5.349, 11.683], [0.965, 1.312, 15.33], [5.176, 6.732, 6.297], [1.083, 5.178, 8.883], [6.45, 5.825, 8.414], [5.37, 0.556, 8.444], [9.066, 9.709, 19.096], [5.818, 5.652, 20.904], [7.467, 4.31, 22.699], [9.131, 5.651, 20.761], [6.859, 7.188, 16.968], [1.431, 2.63, 17.715], [7.468, 8.091, 24.078], [0.473, 6.844, 22.497], [3.968, 4.316, 22.709], [5.718, 5.426, 22.982], [3.966, 8.094, 24.084], [7.252, 0.321, 18.85], [5.718, 0.182, 22.991], [0.468, 4.315, 22.708], [9.217, 1.545, 24.471], [5.629, 2.816, 20.494], [2.217, 1.55, 24.478], [3.967, 2.846, 24.102], [5.718, 1.547, 24.469], [0.271, 6.658, 19.939], [8.982, 4.675, 18.139], [0.363, 8.606, 18.627], [2.218, 9.242, 24.515], [2.218, 3.994, 24.522], [9.696, 6.549, 18.027], [2.364, 8.781, 16.664], [9.214, 3.99, 24.52], [0.47, 9.569, 22.699], [3.96, 1.597, 22.515], [9.068, 0.463, 20.739], [2.216, 6.8, 24.462], [5.206, 8.392, 17.331], [7.466, 1.592, 22.513], [7.519, 8.373, 18.557], [2.813, 3.167, 19.964], [3.225, 4.26, 16.661], [7.23, 5.84, 18.669], [5.554, 9.527, 19.067], [5.751, 3.857, 17.389], [3.956, 6.845, 22.498], [7.569, 7.054, 20.396], [0.47, 8.092, 24.083], [5.72, 9.238, 24.51], [2.218, 0.188, 22.996], [7.468, 9.565, 22.692], [2.13, 6.036, 20.766], [1.757, 6.385, 18.183], [3.966, 9.569, 22.699], [2.317, 4.449, 18.456], [0.468, 2.845, 24.103], [7.329, 1.607, 20.363], [9.219, 6.795, 24.45], [0.763, 7.52, 16.87], [9.218, 5.426, 22.982], [2.217, 5.432, 22.987], [3.999, 6.897, 20.381], [5.7, 0.315, 20.894], [5.721, 3.992, 24.521], [7.506, 8.389, 15.565], [4.33, 8.796, 14.71], [5.716, 6.798, 24.449], [0.469, 1.597, 22.516], [7.468, 2.843, 24.099], [0.271, 4.546, 19.112], [4.164, 5.411, 18.985], [9.216, 9.235, 24.508], [4.361, 0.646, 18.692], [3.942, 1.591, 20.42], [9.219, 0.182, 22.992], [5.811, 8.097, 20.486], [7.466, 6.839, 22.495], [5.91, 4.353, 19.3], [1.708, 5.981, 13.768], [8.889, 9.482, 13.529], [5.707, 6.355, 12.489], [3.57, 8.61, 19.509], [8.961, 4.536, 14.969], [3.835, 7.838, 16.005], [7.912, 3.304, 19.31], [0.139, 1.889, 16.768], [2.151, 10.136, 18.531], [8.125, 5.598, 16.167], [0.096, 5.064, 14.19], [5.434, 10.118, 13.119], [0.561, 2.226, 20.305], [9.258, 8.17, 20.489], [2.251, 6.642, 15.351], [3.169, 1.442, 15.392], [6.033, 1.542, 13.979], [9.488, 3.463, 16.474], [5.135, 6.16, 16.154], [2.269, 0.528, 20.877]]}, "structure_after_r2SCAN": {"cell_angstrom": [10.5, 10.5, 30.0], "elements": "O O Si Si Si Si O Si O O O Si O O O O O O O O Si Si Si Si O O O O O O O Si O O O O O O Si O Si O O O Si Si Si Si O O Si Si Si O O O Si O O O O O O Si Si Si O O O O O O Hf O O O Hf O Hf O O Hf Hf O Hf O O O O Hf O Hf Hf O O O O O O O O O O O O O O O O Hf O O Hf Hf O Hf O O O O Hf Hf Hf O Hf Hf Hf Hf O O O O O O Hf O O O O Hf Hf O O Hf Ti O O O Ti Ti O Ti Pb O O Pb Pb O O Pb O O O O", "tags": "01000011111001110101001001000010001001101101101111101111101100010011000011211122222122212221112211222121211111121222211212121221121122211211212111111111111111111111", "positions_angstrom": [[1.488, 1.186, 7.278], [3.635, 1.136, 10.568], [5.208, 3.607, 6.622], [2.001, 6.512, 8.843], [0.108, 1.765, 7.972], [2.524, 10.424, 7.052], [5.014, 3.974, 14.852], [8.261, 4.148, 10.69], [3.192, 5.352, 12.79], [2.01, 9.829, 11.432], [7.599, 3.827, 14.042], [10.142, 4.735, 8.272], [2.964, 9.984, 8.571], [9.991, 7.848, 15.174], [5.334, 9.527, 10.16], [5.405, 3.756, 12.438], [0.076, 7.246, 5.478], [7.786, 10.114, 11.143], [6.92, 10.474, 6.491], [3.336, 0.875, 13.166], [5.449, 0.636, 6.824], [6.545, 5.991, 6.764], [4.646, 5.154, 12.078], [3.738, 6.014, 6.487], [5.057, 3.62, 8.238], [6.803, 3.777, 10.091], [7.717, 6.801, 6.008], [5.443, 2.107, 6.145], [2.614, 6.814, 5.654], [1.752, 9.341, 6.12], [1.97, 7.367, 10.238], [5.653, 4.68, 9.302], [9.348, 0.839, 7.463], [1.266, 7.563, 7.847], [9.965, 0.707, 11.94], [9.539, 5.99, 7.452], [3.376, 6.123, 8.072], [1.362, 7.54, 12.73], [7.211, 6.713, 12.027], [9.103, 8.836, 6.593], [4.739, 4.743, 16.235], [0.126, 1.724, 9.568], [10.342, 3.314, 7.492], [9.26, 3.08, 11.427], [6.063, 3.239, 13.851], [9.23, 7.217, 6.408], [2.536, 0.856, 11.783], [9.206, 9.825, 11.895], [4.59, 5.178, 10.42], [9.104, 4.563, 9.423], [10.437, 1.992, 11.151], [4.172, 0.146, 9.45], [1.269, 8.368, 11.349], [9.865, 0.79, 17.711], [8.033, 7.178, 13.344], [10.166, 8.716, 11.152], [8.656, 8.269, 14.399], [7.96, 9.428, 8.688], [1.474, 2.105, 11.698], [7.164, 7.712, 10.73], [6.523, 4.466, 6.196], [3.907, 4.44, 6.059], [3.986, 0.092, 6.305], [6.983, 9.201, 10.052], [1.427, 7.761, 6.23], [8.323, 10.082, 7.261], [8.071, 5.409, 11.647], [0.905, 1.578, 15.187], [5.176, 6.732, 6.297], [1.083, 5.178, 8.883], [6.45, 5.825, 8.414], [5.37, 0.556, 8.444], [8.993, 9.955, 18.978], [5.736, 5.927, 20.791], [7.38, 4.591, 22.583], [9.047, 5.91, 20.621], [6.805, 7.394, 16.88], [1.362, 2.848, 17.592], [7.381, 8.372, 23.962], [0.386, 7.125, 22.38], [3.881, 4.597, 22.592], [5.631, 5.708, 22.866], [3.879, 8.375, 23.967], [7.18, 0.566, 18.731], [5.631, 0.464, 22.874], [0.381, 4.596, 22.592], [9.13, 1.826, 24.354], [5.548, 3.06, 20.378], [2.13, 1.831, 24.362], [3.88, 3.127, 23.986], [5.631, 1.828, 24.352], [0.2, 6.916, 19.828], [8.921, 4.903, 18.075], [0.3, 8.822, 18.522], [2.131, 9.523, 24.398], [2.13, 4.276, 24.405], [9.629, 6.772, 17.906], [2.314, 8.998, 16.526], [9.127, 4.271, 24.404], [0.383, 9.85, 22.582], [3.873, 1.878, 22.399], [8.999, 0.726, 20.611], [2.129, 7.081, 24.345], [5.163, 8.62, 17.208], [7.379, 1.873, 22.397], [7.462, 8.612, 18.438], [2.743, 3.409, 19.866], [3.192, 4.432, 16.566], [7.167, 6.08, 18.57], [5.487, 9.777, 18.931], [5.711, 4.061, 17.323], [3.869, 7.126, 22.381], [7.495, 7.325, 20.29], [0.382, 8.373, 23.966], [5.633, 9.519, 24.394], [2.131, 0.469, 22.879], [7.381, 9.846, 22.575], [2.054, 6.308, 20.648], [1.69, 6.585, 18.059], [3.879, 9.85, 22.582], [2.25, 4.658, 18.353], [0.38, 3.126, 23.986], [7.247, 1.851, 20.248], [9.132, 7.076, 24.334], [0.724, 7.724, 16.779], [9.131, 5.707, 22.866], [2.13, 5.713, 22.87], [3.925, 7.15, 20.264], [5.614, 0.563, 20.771], [5.634, 4.273, 24.404], [7.49, 8.572, 15.473], [4.303, 8.945, 14.596], [5.629, 7.079, 24.332], [0.382, 1.878, 22.399], [7.38, 3.124, 23.982], [0.212, 4.772, 19.014], [4.09, 5.648, 18.877], [9.129, 9.516, 24.392], [4.288, 0.894, 18.562], [3.873, 1.831, 20.299], [9.132, 0.463, 22.875], [5.734, 8.361, 20.352], [7.379, 7.12, 22.378], [5.838, 4.609, 19.217], [1.699, 6.076, 13.737], [8.908, 9.546, 13.448], [5.682, 6.374, 12.462], [3.494, 8.845, 19.362], [8.922, 4.728, 14.904], [3.787, 8.038, 15.919], [7.846, 3.542, 19.236], [0.073, 2.11, 16.641], [2.083, 10.372, 18.418], [8.046, 5.792, 16.058], [0.089, 5.173, 14.135], [5.469, 10.281, 13.125], [0.477, 2.441, 20.178], [9.18, 8.438, 20.382], [2.232, 6.792, 15.286], [3.107, 1.64, 15.345], [6.018, 1.669, 14.082], [9.433, 3.69, 16.417], [5.084, 6.358, 16.094], [2.181, 0.78, 20.744]]}, "run_times": ["melt and quench of 2 cells with the learned potential PET-MAD, 64 runs (164 atoms): 3,334 to 6,077 s each on 4 vCPUs (AMD EPYC).", "r²SCAN relaxation, 127 runs (164 atoms): 115 to 1,108 s each on 16 vCPUs (AMD EPYC, Intel Xeon).", "HSE06 single point, 4 runs (164 atoms): 477 to 693 s each on 16 vCPUs (AMD EPYC)."]}